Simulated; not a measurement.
{"title": "Infrared bands before and after a step. SiH₃* → SiH* + H₂(g), at two bonded surface atoms (Si–SiH₃ and Si–H) on otherwise H-covered Si(110)", "sort": "elimination from an adsorbed fragment", "process": "epitaxy on Si from the vapour, or its doping, pretreatment or contamination", "equation": "SiH₃* → SiH* + H₂(g)", "surface": "H-covered Si(110): unreconstructed. Each dangling bond bears H, except at the reacting site. The site is two bonded surface atoms (Si and Si), of which the first bears SiH₃ and the second H. In the equation, * marks a group on the surface.", "series": [{"series": "elimination from an adsorbed fragment, as the reaction changes (crystal: Si; face: (110); cover of the other sites: H; site: two bonded surface atoms)", "what_changes": "the reaction", "here": "SiH₃* → SiH* + H₂(g), at two bonded surface atoms (Si–SiH₃ and Si–H)"}, {"series": "elimination from an adsorbed fragment, as the face changes (reaction: SiH₃* → SiH* + H₂(g); crystal: Si; cover of the other sites: H)", "what_changes": "the face", "here": "(110), at two bonded surface atoms (Si–SiH₃ and Si–H)"}, {"series": "elimination from an adsorbed fragment, as the crystal changes (reaction: SiH₃* → SiH* + H₂(g); face: (110); cover of the other sites: H; site: two bonded surface atoms)", "what_changes": "the crystal", "here": "Si, at two bonded surface atoms (Si–SiH₃ and Si–H)"}, {"series": "elimination from an adsorbed fragment, as the site's atoms change (reaction: SiH₃* → SiH* + H₂(g); crystal: Si; face: (110); cover of the other sites: H; site: two bonded surface atoms)", "what_changes": "the site's atoms", "here": "at two bonded surface atoms (Si–SiH₃ and Si–H)"}], "method": {"structures": "The slab has 5 atomic layers, and was built at the bulk's r²SCAN+rVV10 lattice constants. Its lowest layer is held, as is the underside's ending of H. The top's reconstruction and cover were chosen, and weren't tested against others. A learned potential (or in a few steps a rule) proposed the step's product, and r²SCAN+rVV10 in our DFT code relaxed it and the surface before the step. Lower forms may exist. The group at Si84 before the step was first turned by 30° about its bond to Si5, from an eclipsed pose. The periodic cell is 11.53 by 10.87 Å at 90°, with about 10 Å of vacuum along z. For this record each method relaxed all but the 24 held atoms again, in that same cell, by our quasi-Newton optimiser on VASP's forces, to 0.015 eV/Å unless a doubt says otherwise.", "dft": "Plane-wave PAW DFT in VASP 6.6.1, with a cutoff of 520 eV, a 2×2 mesh of k-points shifted from Γ by 0.5 and 0.5 of a step, Gaussian smearing of 0.02 eV, a dipole correction, and no spin unless a note says so. A value is r²SCAN+rVV10's unless it names another method.", "vibrations": "Each method's force constants are from central differences of its forces, at ±0.03 Å, or ±0.015 Å for an H on C, N, O, F or another H. Only the atoms whose positions are listed move: the added and the reacting groups, some other groups whose bond to H the step stretches, shortens or turns, and some of the atoms that hold them. The others are held in place, and atoms that a translation of the slab relates share their constants.", "bands": "A band gathers nearby modes with one assignment, and gives their summed intensity and their mean wavenumber, weighted by the intensities of r²SCAN+rVV10's modes. Another method's modes, and those with every moving H replaced by D, are matched by overlap, and left out where that is poor. Modes under 300 cm⁻¹ aren't given, nor the slab's own, nor most that are dark because like groups move out of phase. A band's coupling is the kinetic energy that the held neighbours would have as free masses, as a share of its own. It's stated from 4%, where the band is less sure, and the band is left out from 8%, or from 30% for a ligand's own motion. Some that are given still lie among the slab's own phonons, and would mix with them.", "assignments": "Our code makes the assignments, by each bond's share of the potential energy and the bends' kinetic energies. Shares are rough for bends, and for bonds in a ring or a bridge, so a name with a share under half is unsure too. “On” lists a group's bonded neighbours, and a dash says nothing of a bond's order. Symmetric and antisymmetric compare a bridge's bonds to like atoms, and otherwise the like bonds of the atom that is named first. A force constant is the Cartesian one between the bond's two atoms, along the bond, and not a valence one.", "intensities": "An intensity is the usual double-harmonic one, per mole of cells, for only the named directions of the field. The normal one is from the slope of the whole cell's dipole, so it includes the slab's screening, and is that for a field in the vacuum. That slope is found from the forces in fields of ±0.1 V/Å. The in-plane one sums both directions, from PBEsol's Born charges by perturbation theory, with no dipole correction. These are rough on so few k-points, and what their sum misses zero by is taken off the slab's own heavy atoms. ", "anharmonicity": "“With anharmonicity” is an estimate for stretches of H, which takes each bond as a Morse oscillator whose exponent is from DFT's forces at ±0.06 Å, with one exponent for all of a carbon's H. It's rough for hydrogen-bonded groups."}, "known_errors": ["Against 31 measured bands of groups on semiconductors, r²SCAN+rVV10's wavenumbers (with anharmonicity for stretches of H, and otherwise harmonic) are a median 0.6% off, or 12 cm⁻¹, with 12 too high. 30 are within 6%, and the worst is 7% off. Of 23 differences of 20 cm⁻¹ or more between like bands, 23 have the right sign, and their median error is 30%. That passed our marks, which were a median of 2.5%, nine in ten within 6%, four signs in five, and differences to 50%.", "Intensities weren't checked on surfaces. In 21 measured bands of 8 small gases, r²SCAN+rVV10's are a median 18% off, and lie between 0.7 and 1.6 times the measured ones, which are themselves unsure by 10 to 20%.", "The former's intensities of over 10 km/mol changed by a median of under 1% (at most 87%).", "The former's intensities of over 10 km/mol changed by a median 3% (at most 25%).", "Wavenumbers are unscaled, and are for this one structure at rest, with its periodic images moving in phase. Overtones, Fermi resonances, line widths, temperature, other conformers and sites, and coupling to groups that are held are all left out."], "before_the_step": {"moving_atoms": "Si₄H₅", "modes_given": "15 of 27", "bands": [{"assignment": "Si–H stretch of SiH₃ on Si", "at": "Si84", "modes": 3, "harmonic_per_cm": {"r²SCAN+rVV10": 2220, "rev-vdW-DF2": 2151, "PBEsol": 2146}, "range_per_cm": [2193, 2237], "by_field_per_cm": {"normal": 2195, "in_plane": 2222}, "with_anharmonicity_per_cm": 2143, "harmonic_with_D_per_cm": 1598, "bond_Å": {"r²SCAN+rVV10": 1.484, "rev-vdW-DF2": 1.496, "PBEsol": 1.5}, "force_constant_eV_per_Å2": 16.6}, {"assignment": "Si–H stretch of SiH on three Si", "at": "Si4 Si8", "modes": 2, "harmonic_per_cm": {"r²SCAN+rVV10": 2157, "rev-vdW-DF2": 2083, "PBEsol": 2089}, "range_per_cm": [2142, 2174], "with_anharmonicity_per_cm": 2077, "harmonic_with_D_per_cm": 1550, "bond_Å": {"r²SCAN+rVV10": 1.493, "rev-vdW-DF2": 1.505, "PBEsol": 1.507}, "force_constant_eV_per_Å2": 15.9}, {"assignment": "antisymmetric deformation of SiH₃ on Si", "at": "Si84", "modes": 2, "harmonic_per_cm": {"r²SCAN+rVV10": 936, "rev-vdW-DF2": 904, "PBEsol": 881}, "harmonic_with_D_per_cm": 670}, {"assignment": "umbrella of SiH₃ on Si", "at": "Si84", "modes": 1, "harmonic_per_cm": {"r²SCAN+rVV10": 865, "rev-vdW-DF2": 836, "PBEsol": 803}, "harmonic_with_D_per_cm": 641}, {"assignment": "bend of SiH on three Si", "at": "Si4 Si8", "modes": 4, "harmonic_per_cm": {"r²SCAN+rVV10": 625, "rev-vdW-DF2": 604, "PBEsol": 588}, "range_per_cm": [607, 642], "harmonic_with_D_per_cm": 468}, {"assignment": "rock of SiH₃ on Si", "at": "Si84", "modes": 2, "harmonic_per_cm": {"r²SCAN+rVV10": 524, "rev-vdW-DF2": 506, "PBEsol": 491}, "range_per_cm": [522, 526], "harmonic_with_D_per_cm": 417, "normal_intensity_km_per_mol": {"r²SCAN+rVV10": 1.1, "rev-vdW-DF2": 1.1, "PBEsol": 1.0}, "in_plane_intensity_km_per_mol": {"PBEsol": 1.7}}, {"assignment": "Si–Si stretch of SiH₃ on Si", "at": "Si84", "share_percent": 78, "mixed_with": "motion of the slab's own bonds (22%)", "coupling_percent": 7, "modes": 1, "harmonic_per_cm": {"r²SCAN+rVV10": 456, "rev-vdW-DF2": 439, "PBEsol": 446}, "harmonic_with_D_per_cm": 449, "normal_intensity_km_per_mol": {"r²SCAN+rVV10": 0.0, "rev-vdW-DF2": 0.1, "PBEsol": 0.1}, "bond_Å": {"r²SCAN+rVV10": 2.352, "rev-vdW-DF2": 2.364, "PBEsol": 2.35}, "force_constant_eV_per_Å2": 8.4}], "agreement": "rev-vdW-DF2's wavenumbers lie a mean 3.4% below r²SCAN+rVV10's, and it agrees on the order of 5 of 5 pairs of bands 20 to 200 cm⁻¹ apart. PBEsol's wavenumbers lie a mean 4.8% below r²SCAN+rVV10's, and it agrees on the order of 5 of 5 pairs of bands 20 to 200 cm⁻¹ apart.", "positions_Å": "Si4 1.93 2.70 13.62; Si5 5.78 2.70 13.66; Si8 3.81 6.83 13.61; H75 1.93 3.57 14.84; H78 3.75 5.97 14.83; Si84 5.93 3.60 15.83; H85 5.33 4.94 16.02; H86 5.24 2.63 16.72; H87 7.36 3.66 16.23"}, "after_the_step": {"moving_atoms": "Si₃H₃", "modes_given": "8 of 18", "bands": [{"assignment": "Si–H stretch of SiH on three Si", "at": "Si4", "modes": 1, "harmonic_per_cm": {"r²SCAN+rVV10": 2160, "rev-vdW-DF2": 2087, "PBEsol": 2091}, "with_anharmonicity_per_cm": 2081, "harmonic_with_D_per_cm": 1553, "bond_Å": {"r²SCAN+rVV10": 1.492, "rev-vdW-DF2": 1.505, "PBEsol": 1.507}, "force_constant_eV_per_Å2": 16.0}, {"assignment": "Si–H stretch of SiH on Si", "at": "Si84", "modes": 1, "harmonic_per_cm": {"r²SCAN+rVV10": 2021, "rev-vdW-DF2": 1939, "PBEsol": 1936}, "with_anharmonicity_per_cm": 1942, "harmonic_with_D_per_cm": 1453, "bond_Å": {"r²SCAN+rVV10": 1.523, "rev-vdW-DF2": 1.539, "PBEsol": 1.543}, "force_constant_eV_per_Å2": 14.2}, {"assignment": "antisymmetric stretch of H on two Si", "at": "H78", "modes": 1, "harmonic_per_cm": {"r²SCAN+rVV10": 1567, "rev-vdW-DF2": 1525, "PBEsol": 1555}, "harmonic_with_D_per_cm": 1108}, {"assignment": "bend of H on two Si", "at": "H78", "modes": 1, "harmonic_per_cm": {"r²SCAN+rVV10": 684, "rev-vdW-DF2": 650, "PBEsol": 682}, "harmonic_with_D_per_cm": 495, "normal_intensity_km_per_mol": {"r²SCAN+rVV10": 2.0, "rev-vdW-DF2": 1.5, "PBEsol": 1.6}}, {"assignment": "bend of SiH on three Si", "at": "Si4", "modes": 2, "harmonic_per_cm": {"r²SCAN+rVV10": 630, "rev-vdW-DF2": 607, "PBEsol": 585}, "range_per_cm": [618, 638], "harmonic_with_D_per_cm": 469}, {"assignment": "bend of SiH on Si", "at": "Si84", "share_percent": 56, "mixed_with": "bend of SiH on three Si (27%)", "modes": 1, "harmonic_per_cm": {"r²SCAN+rVV10": 624, "rev-vdW-DF2": 601, "PBEsol": 584}, "harmonic_with_D_per_cm": 457, "normal_intensity_km_per_mol": {"r²SCAN+rVV10": 0.5, "rev-vdW-DF2": 0.3, "PBEsol": 0.0}}, {"assignment": "torsion of SiH on Si", "at": "Si84", "share_percent": 46, "mixed_with": "bend of H on two Si (41%)", "modes": 1, "harmonic_per_cm": {"r²SCAN+rVV10": 518, "rev-vdW-DF2": 506, "PBEsol": 476}, "harmonic_with_D_per_cm": 382, "normal_intensity_km_per_mol": {"r²SCAN+rVV10": 1.3, "rev-vdW-DF2": 1.8, "PBEsol": 0.7}}], "strongest_left_out_for_their_coupling": ["bend of H on two Si", "Si–Si stretch of SiH on Si"], "agreement": "rev-vdW-DF2's wavenumbers lie a mean 3.5% below r²SCAN+rVV10's, and it agrees on the order of 6 of 6 pairs of bands 20 to 200 cm⁻¹ apart. PBEsol's wavenumbers lie a mean 4.3% below r²SCAN+rVV10's, and it agrees on the order of 6 of 6 pairs of bands 20 to 200 cm⁻¹ apart.", "positions_Å": "Si4 1.88 2.71 13.62; Si5 5.66 2.88 13.71; H75 1.84 3.60 14.81; H78 4.22 5.72 14.75; Si84 5.30 4.46 15.54; H87 3.98 3.77 15.87"}, "difference_spectrum": {"about": "r²SCAN+rVV10's harmonic spectrum of the moving groups alone, after the step less before, for a field along the normal, with Gaussian lines 20 cm⁻¹ wide at half height. A band that only shifts makes a loss beside a gain, though one of the two can be too low or too weak to be listed. Gases aren't included. Nor are any groups that were held, whose intensities can change by as much or more, as an adsorbate screens or turns them.", "peaks": [{"per_cm": 2237, "mostly": "Si–H stretch of SiH₃ on Si"}, {"per_cm": 2193, "mostly": "Si–H stretch of SiH₃ on Si"}, {"per_cm": 2159, "mostly": "Si–H stretch of SiH on three Si"}, {"per_cm": 2141, "mostly": "Si–H stretch of SiH on three Si"}, {"per_cm": 2021, "mostly": "Si–H stretch of SiH on Si"}, {"per_cm": 1567, "mostly": "antisymmetric stretch of H on two Si"}], "held_groups": "By PBEsol's forces in fields of ±0.1 V/Å, and with each bond as a local mode, the held bonds' stretches' summed normal intensity goes from 56 to 47 km/mol for 9 Si–H."}, "run_times": ["r²SCAN+rVV10 relaxation in VASP, after a rough warm-up in PBEsol, 2 runs (85 to 87 atoms): 334 to 767 s each on 32 vCPUs (AMD EPYC, Intel Xeon).", "r²SCAN+rVV10 force constants and dipole derivatives by finite differences in VASP, after a rough warm-up in PBEsol, 5 runs (85 to 87 atoms): 940 to 2,627 s each on 32 vCPUs (AMD EPYC, Intel Xeon).", "r²SCAN+rVV10 forces in two fields along the normal in VASP, after a rough warm-up in PBEsol, 2 runs (85 to 87 atoms): 414 to 573 s each on 32 vCPUs (AMD EPYC, Intel Xeon).", "rev-vdW-DF2 relaxation in VASP, after a rough warm-up in PBEsol, 2 runs (85 to 87 atoms): 568 to 775 s each on 16 vCPUs (AMD EPYC, Intel Xeon).", "rev-vdW-DF2 force constants and dipole derivatives by finite differences in VASP, after a rough warm-up in PBEsol, 3 runs (85 to 87 atoms): 2,491 to 4,277 s each on 16 vCPUs (AMD EPYC, Intel Xeon).", "rev-vdW-DF2 forces in two fields along the normal in VASP, after a rough warm-up in PBEsol, 2 runs (85 to 87 atoms): 354 to 530 s each on 16 vCPUs (AMD EPYC, Intel Xeon).", "PBEsol relaxation in VASP, after a rough warm-up in PBEsol, 2 runs (85 to 87 atoms): 298 to 405 s each on 16 vCPUs (AMD EPYC, Intel Xeon).", "PBEsol force constants and dipole derivatives by finite differences in VASP, after a rough warm-up in PBEsol, 3 runs (85 to 87 atoms): 1,322 to 2,920 s each on 16 vCPUs (AMD EPYC).", "PBEsol Born charges by perturbation theory in VASP, after a rough warm-up in PBEsol, 2 runs (85 to 87 atoms): 665 to 733 s each on 16 vCPUs (AMD EPYC, Intel Xeon).", "PBEsol forces in two fields along the normal in VASP, after a rough warm-up in PBEsol, 2 runs (85 to 87 atoms): 219 to 293 s each on 16 vCPUs (AMD EPYC, Intel Xeon)."]}